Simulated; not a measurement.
{"formula": "Ga27As26N", "space_group": "P1", "property": "point defect", "of": {"defect": "N on Ga's site", "site": ["Ga", "1a", 0.2599, 0.5225, 0.9256]}, "method": {"name": "DD-RSH-CAM supercell at one k-point, with the atoms held where r²SCAN left them after a search in PBEsol, and corrected for its size", "program": "VASP 6.6.1, with our DFT code for the band gap and the permittivities, and pydefect 0.10.1 for the correction"}, "notes": ["Charges from +2 to −2 were calculated, in a supercell of 108 atoms whose images lie 13.8 Å apart. There, at one mean-value k-point, away from Γ, VASP relaxed 21 defect structures with PBEsol, and then, with r²SCAN, the best at each charge that the defect held. A relaxation stops, often at its first step in the second functional, once it is predicted to gain under 4 meV more in the first or 8 meV in the second, and that gain is counted. One that runs out of steps may have up to 50 meV left. The size correction (after Kumagai and Oba) uses a static permittivity of 14.1. Of three sites it is on the one that is lowest at a charge of +2, by 0.13 and 0.17 eV in PBEsol. Its other charges were started only there, and on another site its levels may differ. Of the 27 sites that Ga has, only three were calculated.", "But for a few atoms, the crystal's cell is nearly 27 copies of a smaller one. The smaller cell's bands and phonon branches are folded into this one's zone, so a gap may be direct, or a state or mode lie at Γ, only by that folding.", "Only the nearest neighbours are listed, so longer bonds may be left out."], "caution": "Some of these results are doubtful; see the notes after them.", "values": {"host_band_gap_eV": 1.18, "stable_charges": [1, 0, -1, -2], "further_charges_may_be_stable": true, "transition_levels": [{"charges": "+1/0", "above_valence_band_eV": 0.32, "below_conduction_band_eV": 0.86}, {"charges": "0/-1", "above_valence_band_eV": 1.02, "below_conduction_band_eV": 0.15}, {"charges": "-1/-2", "above_valence_band_eV": 1.12, "below_conduction_band_eV": 0.05}]}, "structure": {"cell": {"a": 6.882, "b": 13.181, "c": 14.335, "alpha": 67.9, "beta": 85.42, "gamma": 85.01}, "sites": [["Ga", "1a", 0, 0, 0], ["Ga", "1a", 0.0177, 0.1609, 0.4059], ["Ga", "1a", 0.0405, 0.0774, 0.6989], ["Ga", "1a", 0.1148, 0.2237, 0.1156], ["Ga", "1a", 0.1475, 0.2975, 0.8168], ["Ga", "1a", 0.1812, 0.3713, 0.5194], ["Ga", "1a", 0.2198, 0.4449, 0.2231], ["Ga", "1a", 0.2599, 0.5225, 0.9256], ["Ga", "1a", 0.2938, 0.5942, 0.6295], ["Ga", "1a", 0.3386, 0.6636, 0.334], ["Ga", "1a", 0.3704, 0.7435, 0.0373], ["Ga", "1a", 0.4067, 0.8224, 0.7366], ["Ga", "1a", 0.4372, 0.8952, 0.4421], ["Ga", "1a", 0.482, 0.9686, 0.1477], ["Ga", "1a", 0.5194, 0.041, 0.8449], ["Ga", "1a", 0.573, 0.1292, 0.5289], ["Ga", "1a", 0.605, 0.1901, 0.2831], ["Ga", "1a", 0.6293, 0.2587, 0.9705], ["Ga", "1a", 0.6667, 0.3339, 0.6692], ["Ga", "1a", 0.7044, 0.3786, 0.3759], ["Ga", "1a", 0.7416, 0.4822, 0.0754], ["Ga", "1a", 0.7755, 0.5571, 0.7779], ["Ga", "1a", 0.8087, 0.6281, 0.4793], ["Ga", "1a", 0.8485, 0.6998, 0.1887], ["Ga", "1a", 0.8888, 0.7797, 0.8882], ["Ga", "1a", 0.9213, 0.8525, 0.5898], ["Ga", "1a", 0.9612, 0.9253, 0.2972], ["As", "1a", 0.0252, 0.804, 0.0298], ["As", "1a", 0.0615, 0.8817, 0.7291], ["As", "1a", 0.0897, 0.9627, 0.4333], ["As", "1a", 0.1371, 0.0294, 0.1391], ["As", "1a", 0.1745, 0.1032, 0.8408], ["As", "1a", 0.2103, 0.1797, 0.5378], ["As", "1a", 0.2466, 0.2488, 0.259], ["As", "1a", 0.2868, 0.3262, 0.9562], ["As", "1a", 0.3226, 0.3991, 0.6586], ["As", "1a", 0.368, 0.4664, 0.363], ["As", "1a", 0.3983, 0.5482, 0.066], ["As", "1a", 0.4342, 0.6257, 0.7666], ["As", "1a", 0.4671, 0.6983, 0.4716], ["As", "1a", 0.5096, 0.7718, 0.1768], ["As", "1a", 0.5456, 0.8452, 0.8783], ["As", "1a", 0.5833, 0.927, 0.577], ["As", "1a", 0.6216, 0.9983, 0.2883], ["As", "1a", 0.6572, 0.0671, 0.9875], ["As", "1a", 0.6947, 0.1435, 0.6832], ["As", "1a", 0.7669, 0.2855, 0.1136], ["As", "1a", 0.8032, 0.3612, 0.8104], ["As", "1a", 0.836, 0.4308, 0.5079], ["As", "1a", 0.8742, 0.5021, 0.2193], ["As", "1a", 0.9155, 0.5848, 0.917], ["As", "1a", 0.9494, 0.6567, 0.6188], ["As", "1a", 0.9932, 0.7295, 0.3248], ["N", "1a", 0.7264, 0.2146, 0.3984]], "relaxed_in": "r²SCAN", "starting_structure": "a calculated one from the Open Quantum Materials Database"}, "ground_state": {"method": "r²SCAN", "program": "our DFT code", "energy_above_hull_meV_per_atom": 28, "magnetic_order": "none"}, "notes_on_the_results": {"notes": ["VASP then ran DD-RSH-CAM on five of the defect's structures and on the perfect cell, with the atoms held. Those are the states that were stable in r²SCAN or might become so, and the hybrid hasn't tested any other charge. The valence-band top is the perfect cell's highest level, moved by r²SCAN's step from its k-point to the true top, and the gap of 1.2 eV is DD-RSH-CAM's by our DFT code. DD-RSH-CAM's share of exact exchange falls from 100% at short range to 8% at long range, which is the inverse of the crystal's electronic permittivity, and is half way between at 0.4 Å.", "As the Fermi level rises through the gap, the defect's charge seems to go from +1 to 0, then −1, then −2. (+1/0) lies 0.32 eV above the valence-band top and 0.86 eV below the conduction-band bottom. (0/−1) lies 1.02 eV above the valence-band top and 0.15 eV below the conduction-band bottom. (−1/−2) lies 1.12 eV above the valence-band top and 0.05 eV below the conduction-band bottom.", "Counting from the valence-band top, the study from r²SCAN's energies, in HSE06's gap of 1.1 eV, has (+1/0) at 0.21 eV; (0/−1) at 0.96 eV; (−1/−2) at 0.97 eV. That puts (+1/0) 0.86 eV, (0/−1) 0.11 eV and (−1/−2) 0.10 eV below HSE06's conduction-band bottom.", "At a charge of +1, with one unpaired electron and 58% of the atoms' spin on four As, it has 4 As at 2.13 to 2.19 Å, where Ga had 4 As at 2.44 Å. At a charge of 0, it has 4 As at 2.15 to 2.23 Å, where Ga had 4 As at 2.44 Å. At a charge of −1, with one unpaired electron and 63% of the atoms' spin on one N and one As, it has 3 As at 1.93 to 2.27 Å, where Ga had 4 As at 2.44 Å (of which 1 As is now 3.35 Å away), and lies 1.1 Å off the site. At a charge of −2, it has 2 As at 1.84 Å, where Ga had 4 As at 2.44 Å (of which 2 As are now 2.94 to 3.58 Å away), and lies 1.5 Å off the site.", "That near the conduction-band bottom, and at so high a charge, (−1/−2) may not lie in the gap at all, given the error of the correction for the cell's size.", "The study in r²SCAN has these doubts, which the hybrid hasn't tested. A separate search, for the crystal's doping limits, found this defect lower, with a formation energy at the valence-band top of 6.51 eV at a charge of −2, though perhaps on another site. So a stable charge or a level may be missing or wrong here.", "The charge −1 is stable by only 0.05 eV, which is within this method's error, so it may not be stable at all.", "The remaining notes are on the crystal's structure and ground state.", "At its size, the gap in r²SCAN is typically 20 to 40% too narrow, by our tests, and can be under half the real one."], "on_the_method": {"known_error": "This sort of defect wasn't checked systematically, but donors' levels deeper than 0.1 eV were 0.4 eV from measured ones on average, and anion vacancies' 0.2 eV."}}, "run_times": {"this_property": ["Our DFT code, r²SCAN DFPT permittivity and Born charges with their ground state (54 atoms, 36 k-points, further k-points of its own for the field's response): 23 min on 16 vCPUs (AMD EPYC).", "Our DFT code, RPA@r²SCAN dielectric matrix at one q-point with its ground state (54 atoms, 2 k-points, 5,000 empty bands, 100 eV screening cutoff): 19 min on 16 vCPUs (AMD EPYC).", "Our DFT code, DD-RSH-CAM single point (54 atoms, 4 k-points): 9.9 min on 32 vCPUs (Intel Xeon).", "Our DFT code, r²SCAN single point (54 atoms, 12 k-points): 3.2 min on 4 vCPUs (Intel Xeon Platinum 8375C).", "Our DFT code, HSE06 single point (54 atoms, 4 k-points): 11 min on 32 vCPUs (AMD EPYC).", "Our DFT code, r²SCAN single point with band energies (54 atoms, 20 k-points, bands at 4 k-points): 61 s on 16 vCPUs (AMD EPYC).", "Our DFT code, r²SCAN DFPT Γ-point phonons, permittivity and Born charges with their ground state (54 atoms, 36 k-points, further k-points of its own for the field's response): 2.4 h on 16 vCPUs (AMD EPYC).", "pydefect, finite-size charge corrections, 23 runs: 1 to 3 s each on 4 vCPUs, summing to 47 s.", "Its runs, timed or not, include those on the perfect crystal, and the semilocal search for the defect's structures."]}}